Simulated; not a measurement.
{"formula": "ScPdCu4", "space_group": "F-43m", "property": "orbital make-up of the electronic states", "method": {"name": "r²SCAN, with Löwdin's projections of the states", "program": "our DFT code", "known_error": "In our tests on 61 crystals, our DFT code and VASP agreed within 0.05 eV on a centre and 1 point on a share nine times in ten, but another choice of orbitals often changes a share by 10 to 60% of itself, and typically moves a centre by 0.1 eV, or by 0.3 for an early metal's d and 0.7 for a metal's p."}, "notes": ["Our DFT code projects the states on free atoms' orbitals, made orthogonal by Löwdin's method, and our own script averages over energy, so counts and shares are approximate.", "A shell's centre is the mean energy of the middle 80% of its filled states, over all its element's atoms, and its marks are the means around their 10% and 90% points. Its count includes its share of the bonds, so a formally empty shell has one too.", "Energies are from the Fermi level, and states are counted down to −12 eV, or −17 for Sc 3d. A shell may have gaps between its marks, so its centre is a mean and needn't be a level. Weight in a distant band can pull a mark far out, and the centre too.", "Densities of states are of both spins, and are converged to about 5%, except beside narrow peaks and in dips. Those at the Fermi level are averaged over about 0.1 eV, so beside a steep edge they take in its tail.", "The d shell of Sc is wide enough to take in part of the neighbours' states, so its weight in the filled states and at the Fermi level can be too high."], "caution": "Some of these results are doubtful; see the notes after them.", "structure": {"cell": {"a": 6.852}, "sites": [["Sc", "4a", 0, 0, 0], ["Pd", "4c", 0.25, 0.25, 0.25], ["Cu", "16e", 0.6245, 0.6245, 0.6245]], "relaxed_in": "r²SCAN", "starting_structure": "a calculated one, made by putting other elements into a structure from the Materials Project or the Crystallography Open Database and relaxing it with the learned potential PET-OMat"}, "values": {"filled_shells": {"Sc 3d": {"electrons_per_atom": 1.9, "centre_eV": -2.47, "lower_mark_eV": -5.2, "upper_mark_eV": -0.2}, "Pd 4d": {"electrons_per_atom": 9.4, "centre_eV": -2.91, "lower_mark_eV": -4.7, "upper_mark_eV": -1.6}, "Cu 3d": {"electrons_per_atom": 9.7, "centre_eV": -3.24, "lower_mark_eV": -4.6, "upper_mark_eV": -1.9}}, "states_at_the_fermi_level_per_eV_per_atom": 0.7, "mean_states_per_eV_per_atom_in_ranges_from_the_fermi_level": {"−1.5 to 0 eV": 0.38, "−0.3 to 0 eV": 0.5, "0 to 0.3 eV": 0.65, "0 to 1.5 eV": 0.33}, "shares_at_the_fermi_level_percent": {"Sc 3d": 35, "Cu 3d": 19, "Pd 4d": 3, "the rest": 43}, "states_at_the_fermi_level_per_eV_per_atom_of_its_element": {"Sc 3d": 1.47, "Pd 4d": 0.13, "Cu 3d": 0.2}}, "ground_state": {"method": "r²SCAN", "program": "our DFT code", "energy_above_hull_meV_per_atom": 0, "magnetic_order": "none"}, "notes_on_the_results": {"notes": ["Within 1.5 eV of the Fermi level the density of states, per eV and atom and averaged over about 0.1 eV, is highest (0.74) at +0.05 eV. It stays above half of that from −0.23 to +0.33 eV. Unaveraged, it is under 0.002, as in a gap or a very light band, from about +1.42 to +1.67 eV.", "The rest of the states lies in shells that aren't named, such as most elements' outer s, or in no orbital, as between the atoms. At the Fermi level it is so large that the named shells are a poor description. Most metals' empty p shells aren't projected on, so their neighbours' counts and shares take in part of that weight."]}, "run_times": {"this_property": ["Our DFT code, r²SCAN single point with density of states (6 atoms, 9×9×9 k-mesh, 17×17×17 k-mesh for the density of states): 29 s on 4 vCPUs (AMD EPYC)."]}}